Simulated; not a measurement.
{"formula": "MgRhIrZn", "space_group": "F-43m", "property": "optical response and colour of a metal", "method": {"name": "r²SCAN", "program": "dft", "known_error": "In our tests on 21 metals, its reflectance near 633 nm missed the measured one by 4 percentage points in the median, but by 19 to 28 in copper, TiN and AuAl₂, and in an earlier test by 38 in VN."}, "notes": ["The spectrum is that of independent particles, without local fields or spin–orbit coupling. The free electrons' damping isn't calculated, but taken as 0.1 eV. The transitions between bands are smeared by 0.1 eV, and their lifetimes, which would smooth peaks and dips, are left out.", "A reflectance is a flat surface's at normal incidence, and the colour is that of its mirror reflection in daylight. They and ε are means over polarisations. The film is free-standing and has that mean ε, and the sunlight is AM1.5G. The sphere is far smaller than the wavelength, and a value for a range is a mean over photon energy.", "The lowest plasmon is taken as the first energy at which ε₁ rises through zero with an ε₂ under 2, or under 5 if that zero is sharp. The strongest peak of energy loss can lie far higher. Over 8 eV ε₁ often grazes zero, so the plasmon can be many eV wide, and another zero could have counted. Its energy hasn't been tested against measurement."], "values": {"unscreened_plasma_energy_of_free_electrons_eV": 7.3, "lowest_plasmon_eV": 16.3, "interband_onset_eV": null, "reflectance_percent": {"450 nm": 47, "550 nm": 49, "633 nm": 55, "650 nm": 58}, "permittivity_at_633_nm": {"ε1": -4.9, "ε2": 8.9}, "interband_ε2": {"0.5 eV": 45, "0.75 eV": 22, "1 eV": 12, "1.25 eV": 11, "1.5 eV": 6.6, "2 eV": 8.6, "3 eV": 11, "5 eV": 6.5}, "plasmonic_quality_−ε1/ε2_at_633_nm": 0.55, "colour_CIELAB": {"L*": 75, "a*": 5, "b*": 3, "C*": 5}, "sunlight_absorbed_by_an_opaque_piece_percent": 31, "daylight_through_a_10_nm_film_percent": 39, "absorption_of_a_small_sphere_in_water_um2_per_um3": {"400 to 700 nm": 24, "700 to 1350 nm": 4.4}, "mean_interband_ε2_from_800_to_2500_nm": 16}, "structure": {"cell": {"a": 6.075}, "sites": [["Mg", "4a", 0, 0, 0], ["Rh", "4c", 0.25, 0.25, 0.25], ["Ir", "4d", 0.75, 0.75, 0.75], ["Zn", "4b", 0.5, 0.5, 0.5]], "relaxed_in": "r²SCAN", "starting_structure": "a calculated one from the Alexandria database"}, "ground_state": {"method": "r²SCAN", "program": "dft", "energy_above_hull_meV_per_atom": 93, "magnetic_order": "none"}, "notes_on_the_results": {"notes": ["The mean ε₁ first rises through zero at 4.52 eV, but with an ε₂ of 5.6 that is too damped to count as a plasmon. The lowest zero that is sharp, or has little loss, is the plasmon at 16.30 eV.", "Up to 8 eV, the mean ε₂ of the transitions between bands has a local peak of 12 at 2.8 eV. It is already over 1 at 0.3 eV, the lowest energy that is looked at, so no onset is given. A clear window, in which it stays under 1 just above the plasmon, is looked for only where the plasmon lies under 5 eV.", "The absorption of a small sphere of it in water has no strong, clear peak between 0.5 and 5 eV, but rises to 63 μm² per μm³ by 5 eV. The sphere's plasmon needs ε₁ near −3.5 and a small ε₂."]}, "run_times": {"this_property": ["r²SCAN single point with independent-particle optics (4 atoms, 1,024 k-points, 58 bands, k·p interpolation between the k-points): 35 s on 4 vCPUs (Intel Xeon)."]}}